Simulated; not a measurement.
{"formula": "ThSi", "space_group": "Pnma", "property": "relaxed structure and ground state", "method": {"name": "PBEsol", "program": "VASP 6.6.1", "in_general": "The crystal is relaxed with density functional theory in VASP, a plane-wave PAW code, using PBEsol, a GGA functional, with spin. DFT starts from a learned potential's guess (PET-MAD or PET-OMat) where that lies near the starting structure, and from the starting structure too where the guess goes far. A few collinear magnetic orders are tried wherever a moment survives, and the relaxation keeps the starting symmetry unless such an order lowers it. All this is at 0 K, for perfectly ordered crystals, without zero-point energy, spin–orbit coupling, a Hubbard U or long-range dispersion forces. VASP gives the energies, forces and stresses, and our own optimiser moves the atoms and the cell, with the stress corrected for the finite cutoff."}, "notes": ["Thorium has no stable isotope, so this crystal is radioactive."], "structure": {"cell": {"a": 7.908, "b": 4.085, "c": 5.838}, "sites": [["Th", "4c", 0.1803, 0.25, 0.1227], ["Si", "4c", 0.0374, 0.25, 0.6263]], "relaxed_in": "PBEsol", "starting_structure": "a measured one from the Crystallography Open Database", "before_relaxation": {"space_group": "Pnma", "cell": {"a": 7.88, "b": 4.15, "c": 5.89}, "sites": [["Th", "4c", 0.18, 0.25, 0.13], ["Si", "4c", 0.03, 0.25, 0.61]]}}, "values": {"volume_Å3_per_atom": 23.57, "density_g_per_cm3": 9.16, "formation_energy_eV_per_atom": -0.734, "band_gap_eV": 0.0, "magnetic_order": "none"}, "measured": ["Measured at an unlisted temperature: a = 7.880 Å, b = 4.150 Å and c = 5.890 Å (Jacobson et al., Journal of the American Chemical Society 78, 4850, 1956; COD 4124657). The relaxed volume is 2.1% smaller. In the measured cell, the relaxed fractional coordinates put every atom within 0.12 Å of its measured place. One Si atom's 2 nearest Si in the measured crystal lie at a mean of 2.49 Å, and in the relaxed one the same atoms lie at a mean of 2.59 Å. Either the calculation or the measurement may be at fault, since published coordinates are often much less sure than the cell."], "notes_on_the_results": {"notes": ["Relaxed ThSi: space group Pnma, 8 atoms in the primitive cell, 23.57 Å³ per atom, 9.16 g/cm³", "Neighbours: Th has 7 Si at 3.03 to 3.18 Å and 6 Th (4 at 3.73 and 2 at 3.79 Å). Si has 2 Si at 2.59 Å (104° apart) and 7 Th at 3.03 to 3.18 Å.", "Formation energy: −0.734 eV per atom, from fcc Th (space group Fm-3m) and Si (space group Fd-3m).", "Magnetism: no moments. No lower state came from starting with parallel spins.", "Band gap (PBEsol): none, so it is a metal. The density of states at the Fermi level, averaged over about 0.1 eV, is 0.67 per eV per atom."]}, "run_times": {"this_calculation": ["VASP, PBEsol single point, 4 runs (8 atoms): from 16 s (120 k-points, light settings) to 54 s (240 k-points) on 16 vCPUs, summing to 2.6 min.", "The learned potential PET-OMat, finite-difference Hessian to precondition DFT's relaxation (8 atoms): 9 s on 4 vCPUs (Intel Xeon).", "VASP, PBEsol relaxation (8 atoms, 108 k-points, 4 steps): 96 s on 16 vCPUs (AMD EPYC).", "VASP, PBEsol single point with band energies (8 atoms, 240 k-points, bands at 138 k-points): 1.8 min on 16 vCPUs (AMD EPYC).", "Together these used 97 vCPU-minutes."]}}